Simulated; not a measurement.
{"formula": "Ba3PdAu", "space_group": "Amm2", "property": "Bader charges", "method": {"name": "r²SCAN, with Bader's analysis of the density", "program": "our DFT code", "known_error": "In our tests on over 100 crystals, our DFT code's and VASP's mean charges of an element differed by 0.01 e in the median, and by about 0.3 e at most, in perchlorates, where our DFT code's match a calculation with all the electrons."}, "notes": ["Sites are numbered by element in the order of the structure's list, and are given only where an element's atoms differ by 0.05 e or more.", "A Bader charge is not an oxidation state: in a salt it's usually smaller, and in an alloy it also counts how the atoms share the space.", "Our own script averages the atoms' charges, and gives any maximum of the density on a bond between two like atoms of a non-metal or metalloid to those atoms.", "Electrons between the atoms, as in an electride, count as an atom's unless the density has a maximum there.", "The values leave out spin–orbit coupling."], "values": {"mean_charges_e": {"Ba": 1.05, "Pd": -1.64, "Au": -1.52}, "charges_of_unlike_sites_e": {"Ba1": 1.1, "Ba2": 1.01, "Ba3": 1.05, "Au1": -1.58, "Au2": -1.46}, "mean_basin_volumes_Å3": {"Ba": 35.4, "Pd": 43.3, "Au": 49.8}}, "structure": {"cell": {"a": 4.439, "b": 15.736, "c": 11.413}, "sites": [["Ba", "4d", 0, 0.1226, 0], ["Ba", "4d", 0, 0.1244, 0.3503], ["Ba", "4e", 0.5, 0.1457, 0.6804], ["Pd", "4e", 0.5, 0.2486, 0.4282], ["Au", "2a", 0, 0, 0.751], ["Au", "2b", 0.5, 0, 0.1784]], "relaxed_in": "r²SCAN", "starting_structure": "a calculated one from the Alexandria database"}, "ground_state": {"method": "r²SCAN", "program": "our DFT code", "energy_above_hull_meV_per_atom": 65, "magnetic_order": "none"}, "run_times": {"this_property": ["Our DFT code, r²SCAN single point with Bader charges (10 atoms, 275 k-points): 32 s on 16 vCPUs (Intel Xeon)."]}}